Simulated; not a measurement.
{"title": "Infrared bands before and after a step. SiH₄(g) → SiH₃* + H*, at the two atoms of one dimer (bare Si and bare Si) on Si₀.₇₅Ge₀.₂₅(001)-2×1", "sort": "dissociative adsorption", "process": "epitaxy on Si₀.₇₅Ge₀.₂₅ from the vapour, or its doping, pretreatment or contamination", "equation": "SiH₄(g) → SiH₃* + H*", "surface": "Si₀.₇₅Ge₀.₂₅(001)-2×1: rows of dimers, eight to a cell. It is clean. The site is the two atoms of one dimer (Si and Si), which are bare. In the equation, * marks a group on the surface.", "molecules": ["silane"], "series": [{"series": "dissociative adsorption, as the crystal changes (reaction: SiH₄(g) → SiH₃* + H*; face: (001)-2×1; cover of the other sites: none; site: the two atoms of one dimer)", "what_changes": "the crystal", "here": "Si₀.₇₅Ge₀.₂₅, at the two atoms of one dimer (bare Si and bare Si)"}, {"series": "dissociative adsorption, as the strain changes (reaction: SiH₄(g) → SiH₃* + H*; crystal: Si₀.₇₅Ge₀.₂₅; face: (001)-2×1; cover of the other sites: none; at the two atoms of one dimer (bare Si and bare Si))", "what_changes": "the strain", "here": "none"}, {"series": "dissociative adsorption, as the reaction changes (crystal: Si₀.₇₅Ge₀.₂₅; face: (001)-2×1; cover of the other sites: none; at the two atoms of one dimer (bare Si and bare Si))", "what_changes": "the reaction", "here": "SiH₄(g) → SiH₃* + H*"}], "method": {"structures": "The slab has 7 atomic layers, and was built at the weighted mean of the r²SCAN+rVV10 lattice constants of Si and Ge. Its atoms are in one fixed random arrangement, apart from the site's, and other arrangements would give other values. Its lowest two layers are held, as is the underside's ending of H. The top's reconstruction and cover were chosen, and weren't tested against others. A learned potential (or in a few steps a rule) proposed the step's product, and r²SCAN+rVV10 in our DFT code relaxed it and the surface before the step. Lower forms may exist. The periodic cell is 15.53 by 15.53 Å at 90°, with about 10 Å of vacuum along z. For this record each method relaxed all but the 64 held atoms again, in that same cell, by our quasi-Newton optimiser on VASP's forces, to 0.015 eV/Å unless a doubt says otherwise.", "dft": "Plane-wave PAW DFT in VASP 6.6.1, with a cutoff of 520 eV, the single k-point (0.25, 0.25), Gaussian smearing of 0.02 eV, a dipole correction, and no spin unless a note says so. The slab's Ge has no semicore shells, but for some or all of the atoms that move. A value is r²SCAN+rVV10's unless it names another method.", "vibrations": "Each method's force constants are from central differences of its forces, at ±0.03 Å, or ±0.015 Å for an H on C, N, O, F or another H. Only the atoms whose positions are listed move: the added and the reacting groups, some other groups whose bond to H the step stretches, shortens or turns, and some of the atoms that hold them. The others are held in place, and atoms that a translation of the slab relates share their constants.", "bands": "A band gathers nearby modes with one assignment, and gives their summed intensity and their mean wavenumber, weighted by the intensities of r²SCAN+rVV10's modes. Another method's modes, and those with every moving H replaced by D, are matched by overlap, and left out where that is poor. Modes under 300 cm⁻¹ aren't given, nor the slab's own, nor most that are dark because like groups move out of phase. A band's coupling is the kinetic energy that the held neighbours would have as free masses, as a share of its own. It's stated from 4%, where the band is less sure, and the band is left out from 8%, or from 30% for a ligand's own motion. Some that are given still lie among the slab's own phonons, and would mix with them.", "assignments": "Our code makes the assignments, by each bond's share of the potential energy and the bends' kinetic energies. Shares are rough for bends, and for bonds in a ring or a bridge, so a name with a share under half is unsure too. “On” lists a group's bonded neighbours, and a dash says nothing of a bond's order. Symmetric and antisymmetric compare a bridge's bonds to like atoms, and otherwise the like bonds of the atom that is named first. A force constant is the Cartesian one between the bond's two atoms, along the bond, and not a valence one.", "intensities": "An intensity is the usual double-harmonic one, per mole of cells, for only the named directions of the field. The normal one is from the slope of the whole cell's dipole, so it includes the slab's screening, and is that for a field in the vacuum. That slope is found from the forces in fields of ±0.1 V/Å. The in-plane one sums both directions, from PBEsol's Born charges by perturbation theory, with no dipole correction. These are rough on so few k-points, and what their sum misses zero by is taken off the slab's own heavy atoms. ", "anharmonicity": "“With anharmonicity” is an estimate for stretches of H, which takes each bond as a Morse oscillator whose exponent is from DFT's forces at ±0.06 Å, with one exponent for all of a carbon's H. It's rough for hydrogen-bonded groups."}, "known_errors": ["Against 31 measured bands of groups on semiconductors, r²SCAN+rVV10's wavenumbers (with anharmonicity for stretches of H, and otherwise harmonic) are a median 0.6% off, or 12 cm⁻¹, with 12 too high. 30 are within 6%, and the worst is 7% off. Of 23 differences of 20 cm⁻¹ or more between like bands, 23 have the right sign, and their median error is 30%. That passed our marks, which were a median of 2.5%, nine in ten within 6%, four signs in five, and differences to 50%.", "Intensities weren't checked on surfaces. In 21 measured bands of 8 small gases, r²SCAN+rVV10's are a median 18% off, and lie between 0.7 and 1.6 times the measured ones, which are themselves unsure by 10 to 20%.", "On 10 structures, letting one more shell of atoms move moved the bands above 1200 cm⁻¹ by a median of under 0.1% (at most 0.9%), and moved or split the lower ones by a median 0.7% (at most 7.4%). The former's intensities of over 10 km/mol changed by a median of under 1% (at most 87%).", "On 10 structures, a cutoff of 800 eV with finer grids (or on a metal a finer k-mesh and semicore shells) moved the bands above 1200 cm⁻¹ by a median 0.4% (at most 0.9%), and moved or split the lower ones by a median 0.2% (at most 2.1%). The former's intensities of over 10 km/mol changed by a median 3% (at most 25%).", "Wavenumbers are unscaled, and are for this one structure at rest, with its periodic images moving in phase. Overtones, Fermi resonances, line widths, temperature, other conformers and sites, and coupling to groups that are held are all left out."], "after_the_step": {"moving_atoms": "Si₃H₄", "modes_given": "12 of 21", "bands": [{"assignment": "antisymmetric Si–H stretch of SiH₃ on Si", "at": "Si145", "modes": 1, "harmonic_per_cm": {"r²SCAN+rVV10": 2216, "rev-vdW-DF2": 2146, "PBEsol": 2150}, "with_anharmonicity_per_cm": 2140, "harmonic_with_D_per_cm": 1602, "normal_intensity_km_per_mol": {"r²SCAN+rVV10": 0.8, "rev-vdW-DF2": 0.9, "PBEsol": 0.6}, "in_plane_intensity_km_per_mol": {"PBEsol": 93}, "bond_Å": {"r²SCAN+rVV10": 1.485, "rev-vdW-DF2": 1.496, "PBEsol": 1.499}, "force_constant_eV_per_Å2": 16.7}, {"assignment": "Si–H stretch of SiH₃ on Si", "at": "Si145", "modes": 1, "harmonic_per_cm": {"r²SCAN+rVV10": 2206, "rev-vdW-DF2": 2136, "PBEsol": 2142}, "with_anharmonicity_per_cm": 2129, "harmonic_with_D_per_cm": 1592, "normal_intensity_km_per_mol": {"r²SCAN+rVV10": 24, "rev-vdW-DF2": 24, "PBEsol": 15}, "in_plane_intensity_km_per_mol": {"PBEsol": 54}, "bond_Å": {"r²SCAN+rVV10": 1.485, "rev-vdW-DF2": 1.497, "PBEsol": 1.5}, "force_constant_eV_per_Å2": 16.6}, {"assignment": "symmetric Si–H stretch of SiH₃ on Si", "at": "Si145", "modes": 1, "harmonic_per_cm": {"r²SCAN+rVV10": 2188, "rev-vdW-DF2": 2114, "PBEsol": 2124}, "with_anharmonicity_per_cm": 2109, "harmonic_with_D_per_cm": 1559, "normal_intensity_km_per_mol": {"r²SCAN+rVV10": 4.9, "rev-vdW-DF2": 4.1, "PBEsol": 9.0}, "in_plane_intensity_km_per_mol": {"PBEsol": 99}, "bond_Å": {"r²SCAN+rVV10": 1.487, "rev-vdW-DF2": 1.499, "PBEsol": 1.501}, "force_constant_eV_per_Å2": 16.4}, {"assignment": "Si–H stretch of SiH on Ge and two Si", "at": "Si11", "modes": 1, "harmonic_per_cm": {"r²SCAN+rVV10": 2156, "rev-vdW-DF2": 2074, "PBEsol": 2086}, "with_anharmonicity_per_cm": 2076, "harmonic_with_D_per_cm": 1551, "normal_intensity_km_per_mol": {"r²SCAN+rVV10": 11, "rev-vdW-DF2": 12, "PBEsol": 9.3}, "in_plane_intensity_km_per_mol": {"PBEsol": 8.1}, "bond_Å": {"r²SCAN+rVV10": 1.493, "rev-vdW-DF2": 1.507, "PBEsol": 1.508}, "force_constant_eV_per_Å2": 16.1}, {"assignment": "antisymmetric deformation of SiH₃ on Si", "at": "Si145", "modes": 2, "harmonic_per_cm": {"r²SCAN+rVV10": 933, "rev-vdW-DF2": 902, "PBEsol": 886}, "harmonic_with_D_per_cm": 669, "normal_intensity_km_per_mol": {"r²SCAN+rVV10": 4.4, "rev-vdW-DF2": 4.3, "PBEsol": 2.8}, "in_plane_intensity_km_per_mol": {"PBEsol": 110}}, {"assignment": "umbrella of SiH₃ on Si", "at": "Si145", "modes": 1, "harmonic_per_cm": {"r²SCAN+rVV10": 856, "rev-vdW-DF2": 828, "PBEsol": 805}, "harmonic_with_D_per_cm": 637, "normal_intensity_km_per_mol": {"r²SCAN+rVV10": 110, "rev-vdW-DF2": 100, "PBEsol": 99}, "in_plane_intensity_km_per_mol": {"PBEsol": 210}}, {"assignment": "bend of SiH on Ge and two Si", "at": "Si11", "modes": 2, "harmonic_per_cm": {"r²SCAN+rVV10": 616, "rev-vdW-DF2": 588, "PBEsol": 580}, "range_per_cm": [609, 621], "harmonic_with_D_per_cm": 468, "normal_intensity_km_per_mol": {"r²SCAN+rVV10": 0.3, "rev-vdW-DF2": 0.2, "PBEsol": 0.1}, "in_plane_intensity_km_per_mol": {"PBEsol": 530}}, {"assignment": "rock of SiH₃ on Si", "at": "Si145", "mixed_with": "motion of the slab's own bonds (15%)", "modes": 2, "harmonic_per_cm": {"r²SCAN+rVV10": 517, "rev-vdW-DF2": 498, "PBEsol": 489}, "range_per_cm": [517, 522], "harmonic_with_D_per_cm": 412, "normal_intensity_km_per_mol": {"r²SCAN+rVV10": 1.5, "rev-vdW-DF2": 1.6, "PBEsol": 1.3}, "in_plane_intensity_km_per_mol": {"PBEsol": 51}}, {"assignment": "Si–Si stretch of SiH₃ on Si", "at": "Si145", "share_percent": 75, "mixed_with": "motion of the slab's own bonds (24%)", "modes": 1, "harmonic_per_cm": {"r²SCAN+rVV10": 466, "rev-vdW-DF2": 450, "PBEsol": 453}, "normal_intensity_km_per_mol": {"r²SCAN+rVV10": 0.2, "rev-vdW-DF2": 0.2, "PBEsol": 0.2}, "in_plane_intensity_km_per_mol": {"PBEsol": 0.2}, "bond_Å": {"r²SCAN+rVV10": 2.334, "rev-vdW-DF2": 2.345, "PBEsol": 2.338}, "force_constant_eV_per_Å2": 9.1}], "agreement": "rev-vdW-DF2's wavenumbers lie a mean 3.5% below r²SCAN+rVV10's, and it agrees on the order of 8 of 8 pairs of bands 20 to 200 cm⁻¹ apart. PBEsol's wavenumbers lie a mean 4.1% below r²SCAN+rVV10's, and it agrees on the order of 8 of 8 pairs of bands 20 to 200 cm⁻¹ apart.", "positions_Å": "Si11 8.50 7.82 13.86; Si12 10.90 7.77 13.84; Si145 11.95 7.77 15.92; H146 8.03 7.84 15.27; H147 13.42 7.76 15.72; H148 11.57 8.98 16.70; H149 11.56 6.55 16.69"}, "difference_spectrum": {"about": "r²SCAN+rVV10's harmonic spectrum of the moving groups alone, after the step less before, for a field along the normal, with Gaussian lines 20 cm⁻¹ wide at half height. These are its largest peaks above 1000 cm⁻¹ that come from the bands given, each as the km/mol of one line of the same height. A band that only shifts makes a loss beside a gain, though one of the two can be too low or too weak to be listed. Gases aren't included. Nor are any groups that were held, whose intensities can change by as much or more, as an adsorbate screens or turns them.", "peaks": [{"per_cm": 2206, "gain": 24, "mostly": "Si–H stretch of SiH₃ on Si"}, {"per_cm": 2156, "gain": 11, "mostly": "Si–H stretch of SiH on Ge and two Si"}]}, "notes": ["No bands were calculated before the step, where the reacting site has only bare atoms."], "run_times": ["r²SCAN+rVV10 relaxation in VASP, after a rough warm-up in PBEsol (149 atoms): 1,105 s on 32 vCPUs (Intel Xeon).", "r²SCAN+rVV10 force constants and dipole derivatives by finite differences in VASP, after a rough warm-up in PBEsol, 2 runs (149 atoms): 6,666 to 7,894 s each on 32 vCPUs (AMD EPYC, Intel Xeon).", "r²SCAN+rVV10 forces in two fields along the normal in VASP, after a rough warm-up in PBEsol (149 atoms): 1,952 s on 32 vCPUs (AMD EPYC).", "rev-vdW-DF2 relaxation in VASP, after a rough warm-up in PBEsol (149 atoms): 1,552 s on 16 vCPUs (AMD EPYC).", "rev-vdW-DF2 force constants and dipole derivatives by finite differences in VASP, after a rough warm-up in PBEsol (149 atoms): 10,745 s on 16 vCPUs (AMD EPYC).", "rev-vdW-DF2 forces in two fields along the normal in VASP, after a rough warm-up in PBEsol (149 atoms): 1,735 s on 16 vCPUs (AMD EPYC).", "PBEsol relaxation in VASP, after a rough warm-up in PBEsol (149 atoms): 819 s on 16 vCPUs (AMD EPYC).", "PBEsol force constants and dipole derivatives by finite differences in VASP, after a rough warm-up in PBEsol (149 atoms): 6,919 s on 16 vCPUs (AMD EPYC).", "PBEsol Born charges by perturbation theory in VASP, after a rough warm-up in PBEsol (149 atoms): 2,347 s on 16 vCPUs (AMD EPYC).", "PBEsol forces in two fields along the normal in VASP, after a rough warm-up in PBEsol (149 atoms): 723 s on 16 vCPUs (AMD EPYC)."]}